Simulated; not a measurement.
{"series": "the reactions of one O vacancy (at O219, a vacancy of O) in a stack of amorphous HfO₂ on amorphous In₂O₃, by the reagent", "what_changes": "the reagent", "about": "These values are gathered from the members' own records, and the series may have further members that aren't given here. A pair of members is compared in the methods that have both. The methods disagree on it if two put it in opposite orders, each by more than any stated margin, and it's otherwise too close to tell if one is within that margin. Signs are counted likewise. A percentage is null where the mean size is within the margin. Agreement between methods doesn't show that they're right.", "quantities": [{"quantity": "the barrier from the start, in eV", "methods_and_checks": ["Plane-wave PAW DFT, with waves that fade out about a cutoff of 510 eV and end at 561, the one k-point (¼, ¼, ¼) and 0.01 eV of Gaussian smearing. A learned potential proposed each route, and r²SCAN and HSE06 each relaxed its ends and its elastic band, unless a member's note says otherwise. The other hybrids are single points on HSE06's path, and the other functionals on r²SCAN's. Each member has its own lowest route, so the partner atoms can differ, as well as what the series changes. A route has a start and an end. Each is this route's own local minimum, with the reactants or the products side by side, and their lowest form can lie well under it. Against 10 measured activation energies of H₂'s reaction with dangling bonds and of the H's loss, with zero-point terms, HSE06 was 0.35 eV off on average (16% of their size). That missed our marks, but beat predicting no change between like cases. The others' mean misses were: HISS 0.36 eV (17%), r²SCAN 0.39 eV (18%). At the Si and Ge of a channel, its barriers counted from H₂ in the gas were on average 0.33 eV too low (21%), and its energies to free an H atom 0.48 eV too high (18%). Some of the measured barriers count from H₂ dissolved in the oxide, which could move that first error by 0.1 eV (6%) either way. Those are all in Si, SiGe, SiC or SiO₂, and no other material's, passivant's or step's energy was checked."], "members": [{"member": "H that leaves", "note": "The step is H in the O vacancy → the vacancy + H on a nearby anion, in a cell of charge +1. In HSE06 the program warned that an end may lie above its minimum, which would make the barrier from it too low. In r²SCAN another route's end, with the products placed otherwise, lies 1.55 eV under this one's, so the barrier from there is that much higher.", "HSE06": 2.34, "HISS": 2.53, "r²SCAN": 2.39}, {"member": "a proton that strips its H", "note": "The step is H in the O vacancy + H on a nearby anion → the vacancy + H₂, in a cell of charge +2. In HSE06 the program warned that an end may lie above its minimum, which would make the barrier from it too low. In HSE06 and r²SCAN an atom over 5 Å away moves by over 0.4 Å between the ends, so the energies may include a change in the stack itself. In HSE06 the path passes a well of at least 0.23 eV, so it is more than one step, and only one of its tops was climbed. The two paths differ in whether In38–O126 changes, so some of the functionals' spread may come from that.", "HSE06": 1.11, "HISS": 1.33, "r²SCAN": 1.09}], "agreement": {"margin": 0.05, "all methods": {"on_each_member's_sign": {"agree": 2, "disagree": 0}, "on_each_pair's_order": {"agree": 1, "disagree": 0}}, "HISS against HSE06": {"on_each_member's_sign": {"agree": 2, "disagree": 0}, "on_each_pair's_order": {"agree": 1, "disagree": 0}, "mean_difference": 0.205, "mean_absolute_difference_as_percent_of_the_mean_size": 11.9, "mean_absolute_difference_in_changes_between_members_as_percent_of_their_mean_size": 2.4}, "r²SCAN against HSE06": {"on_each_member's_sign": {"agree": 2, "disagree": 0}, "on_each_pair's_order": {"agree": 1, "disagree": 0}, "mean_difference": 0.015, "mean_absolute_difference_as_percent_of_the_mean_size": 2.0, "mean_absolute_difference_in_changes_between_members_as_percent_of_their_mean_size": 5.7}}}, {"quantity": "the reverse barrier, in eV", "methods_and_checks": ["Plane-wave PAW DFT, with waves that fade out about a cutoff of 510 eV and end at 561, the one k-point (¼, ¼, ¼) and 0.01 eV of Gaussian smearing. A learned potential proposed each route, and r²SCAN and HSE06 each relaxed its ends and its elastic band, unless a member's note says otherwise. The other hybrids are single points on HSE06's path, and the other functionals on r²SCAN's. Each member has its own lowest route, so the partner atoms can differ, as well as what the series changes. A route has a start and an end. Each is this route's own local minimum, with the reactants or the products side by side, and their lowest form can lie well under it. Against 10 measured activation energies of H₂'s reaction with dangling bonds and of the H's loss, with zero-point terms, HSE06 was 0.35 eV off on average (16% of their size). That missed our marks, but beat predicting no change between like cases. The others' mean misses were: HISS 0.36 eV (17%), r²SCAN 0.39 eV (18%). At the Si and Ge of a channel, its barriers counted from H₂ in the gas were on average 0.33 eV too low (21%), and its energies to free an H atom 0.48 eV too high (18%). Some of the measured barriers count from H₂ dissolved in the oxide, which could move that first error by 0.1 eV (6%) either way. Those are all in Si, SiGe, SiC or SiO₂, and no other material's, passivant's or step's energy was checked."], "members": [{"member": "H that leaves", "note": "The step is H in the O vacancy → the vacancy + H on a nearby anion, in a cell of charge +1. In HSE06 the program warned that an end may lie above its minimum, which would make the barrier from it too low. In r²SCAN another route's end, with the products placed otherwise, lies 1.55 eV under this one's, so the barrier from there is that much higher.", "HSE06": 0.42, "HISS": 0.5, "r²SCAN": 0.34}, {"member": "a proton that strips its H", "note": "The step is H in the O vacancy + H on a nearby anion → the vacancy + H₂, in a cell of charge +2. In HSE06 the program warned that an end may lie above its minimum, which would make the barrier from it too low. In HSE06 and r²SCAN an atom over 5 Å away moves by over 0.4 Å between the ends, so the energies may include a change in the stack itself. In HSE06 the path passes a well of at least 0.23 eV, so it is more than one step, and only one of its tops was climbed. The two paths differ in whether In38–O126 changes, so some of the functionals' spread may come from that.", "HSE06": 0.34, "HISS": 0.33, "r²SCAN": 0.55}], "agreement": {"margin": 0.05, "all methods": {"on_each_member's_sign": {"agree": 2, "disagree": 0}, "on_each_pair's_order": {"agree": 0, "disagree": 1}}, "HISS against HSE06": {"on_each_member's_sign": {"agree": 2, "disagree": 0}, "on_each_pair's_order": {"agree": 1, "disagree": 0}, "mean_difference": 0.035, "mean_absolute_difference_as_percent_of_the_mean_size": 11.8, "mean_absolute_difference_in_changes_between_members_as_percent_of_their_mean_size": 112.5}, "r²SCAN against HSE06": {"on_each_member's_sign": {"agree": 2, "disagree": 0}, "on_each_pair's_order": {"agree": 0, "disagree": 1}, "mean_difference": 0.065, "mean_absolute_difference_as_percent_of_the_mean_size": 38.2, "mean_absolute_difference_in_changes_between_members_as_percent_of_their_mean_size": 362.5}}}, {"quantity": "the reaction energy, in eV", "methods_and_checks": ["Plane-wave PAW DFT, with waves that fade out about a cutoff of 510 eV and end at 561, the one k-point (¼, ¼, ¼) and 0.01 eV of Gaussian smearing. A learned potential proposed each route, and r²SCAN and HSE06 each relaxed its ends and its elastic band, unless a member's note says otherwise. The other hybrids are single points on HSE06's path, and the other functionals on r²SCAN's. Each member has its own lowest route, so the partner atoms can differ, as well as what the series changes. A route has a start and an end. Each is this route's own local minimum, with the reactants or the products side by side, and their lowest form can lie well under it. Against 10 measured activation energies of H₂'s reaction with dangling bonds and of the H's loss, with zero-point terms, HSE06 was 0.35 eV off on average (16% of their size). That missed our marks, but beat predicting no change between like cases. The others' mean misses were: HISS 0.36 eV (17%), r²SCAN 0.39 eV (18%). At the Si and Ge of a channel, its barriers counted from H₂ in the gas were on average 0.33 eV too low (21%), and its energies to free an H atom 0.48 eV too high (18%). Some of the measured barriers count from H₂ dissolved in the oxide, which could move that first error by 0.1 eV (6%) either way. Those are all in Si, SiGe, SiC or SiO₂, and no other material's, passivant's or step's energy was checked."], "members": [{"member": "H that leaves", "note": "The step is H in the O vacancy → the vacancy + H on a nearby anion, in a cell of charge +1. In HSE06 the program warned that an end may lie above its minimum, which would make the barrier from it too low. In r²SCAN another route's end, with the products placed otherwise, lies 1.55 eV under this one's, so the barrier from there is that much higher.", "HSE06": 1.92, "HISS": 2.03, "r²SCAN": 2.05}, {"member": "a proton that strips its H", "note": "The step is H in the O vacancy + H on a nearby anion → the vacancy + H₂, in a cell of charge +2. In HSE06 the program warned that an end may lie above its minimum, which would make the barrier from it too low. In HSE06 and r²SCAN an atom over 5 Å away moves by over 0.4 Å between the ends, so the energies may include a change in the stack itself. In HSE06 the path passes a well of at least 0.23 eV, so it is more than one step, and only one of its tops was climbed. The two paths differ in whether In38–O126 changes, so some of the functionals' spread may come from that.", "HSE06": 0.77, "HISS": 1.0, "r²SCAN": 0.54}], "agreement": {"margin": 0.05, "all methods": {"on_each_member's_sign": {"agree": 2, "disagree": 0}, "on_each_pair's_order": {"agree": 1, "disagree": 0}}, "HISS against HSE06": {"on_each_member's_sign": {"agree": 2, "disagree": 0}, "on_each_pair's_order": {"agree": 1, "disagree": 0}, "mean_difference": 0.17, "mean_absolute_difference_as_percent_of_the_mean_size": 12.6, "mean_absolute_difference_in_changes_between_members_as_percent_of_their_mean_size": 10.4}, "r²SCAN against HSE06": {"on_each_member's_sign": {"agree": 2, "disagree": 0}, "on_each_pair's_order": {"agree": 1, "disagree": 0}, "mean_difference": -0.05, "mean_absolute_difference_as_percent_of_the_mean_size": 13.4, "mean_absolute_difference_in_changes_between_members_as_percent_of_their_mean_size": 31.3}}}]}